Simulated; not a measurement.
{"formula": "Na4LiCe3Se8", "space_group": "R-3m", "property": "plasma frequency and Fermi velocity", "method": {"name": "r²SCAN+rVV10", "program": "The DFT code and BoltzTraP2 26.3.1", "known_error": "In our tests on 28 metals, its plasma frequencies missed the measured ones by 13% in the median and were mostly too high, most of all in the magnets Fe and FeSn, at 1.7 and 2.6 times the measured."}, "notes": ["BoltzTraP2 interpolated the bands from 146 irreducible k-points. The sums over the Fermi surface are at 300 K, without spin–orbit coupling. The plasma frequency is Drude's, unscreened. All electrons are taken to have one mean free path λ, which isn't calculated. Correlations that make electrons heavier are left out.", "These are the figures of the magnetic order that is given, and can change much with that order.", "Where Ce's 4f states lie at the Fermi level, their correlation can make the real velocity and plasma frequency far lower.", "The remaining notes are on the crystal's structure and ground state.", "r²SCAN leaves the 4f electron of trivalent Ce at the Fermi level, which can make an insulator a metal. A partly filled 4f shell has several states in r²SCAN, and a calculation can end in one that is up to 0.1 eV per atom above the lowest.", "r²SCAN+rVV10 can give a metal moments that are too large, or that the real one lacks, and can choose the wrong order."], "caution": "Some of these results are doubtful; see the notes after them.", "structure": {"cell": {"a": 8.367, "c": 20.356}, "sites": [["Na", "3a", 0, 0, 0], ["Na", "9e", 0.5, 0, 0], ["Li", "3b", 0, 0, 0.5], ["Ce", "9d", 0.5, 0, 0.5], ["Se", "6c", 0, 0, 0.2471], ["Se", "18h", 0.1649, 0.8351, 0.09]], "relaxed_in": "r²SCAN+rVV10", "starting_structure": "a calculated one from the Alexandria database"}, "values": {"plasma_frequency_eV": 0.13, "rms_fermi_velocity_1e5_m_per_s": 0.11, "resistivity_times_mean_free_path_1e-16_ohm_m2": 388, "lowest_plasma_frequency_eV": 0.02, "highest_plasma_frequency_eV": 0.16, "resistivity_times_mean_free_path_along_best_axis_1e-16_ohm_m2": 262, "resistivity_times_mean_free_path_along_worst_axis_1e-16_ohm_m2": null, "spin_polarisation_of_current_percent": 100}, "ground_state": {"method": "r²SCAN+rVV10", "program": "dft", "energy_above_hull_meV_per_atom": 23, "magnetic_order": "ferromagnetic", "kind_of_order_is_decided_in_this_method": false}, "notes_on_the_results": {"notes": ["The plasma frequency is 0.16 eV in the ab plane and 0.02 along c, with a root mean square of 0.13.", "The resistivity times λ is 262 × 10⁻¹⁶ Ω m² in the ab plane and 11000 along c, with a harmonic mean of 388. A product of over 999 isn't given as a value, since it is only rough, and the k-mesh's noise can make it far too low.", "The mean plasma frequency is 0.13 eV for the majority spin and 0.00 eV for the minority spin, which add in squares. In these sums the two spins have 1.27 and 0.00 states per eV and atom. With one relaxation time, the current's spin polarisation is 100%, in favour of the majority spin.", "A plasma frequency under 0.2 eV may be mostly the k-mesh's noise.", "The remaining notes are on the crystal's structure and ground state.", "The magnetic order is undecided, since the lowest states are too close to rank with confidence.", "The ground state's Fermi level lies less than 0.1 eV above a gap of about 0.6 eV, with 1 electron between them for every 16 atoms, and less than 0.1 eV below a gap of about 0.4 eV, with 2 holes between them for every 16 atoms."]}, "run_times": {"this_property": ["r²SCAN+rVV10 single point with band energies, 5 runs (16 atoms, 8×8×8 k-mesh, spin-polarised): from 55 s to 2.4 min (both of those: bands at 320 k-points) on 16 vCPUs, summing to 7.7 min.", "BoltzTraP2, band interpolation and Boltzmann transport, 3 runs (16 atoms, 6 bands): from 2 s (32 irreducible k-points) to 2 s (146 irreducible k-points) on 4 vCPUs (AMD EPYC), summing to 6 s.", "Together these used 2.1 vCPU-hours."]}}